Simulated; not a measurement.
{"subject": "A step of wet etching: the Ge–H bond of Ge(OH)₃–H, attacked in water by HO₂⁻, as an oxidant, with 3 further water molecules", "context": "The molecule can be a dissolved product of etching. The etchant is met in the SC-1 clean. Clusters and etchants are crossed systematically, so this needn't be a workable etch, and one step's rate isn't a film's etch rate.", "cluster_smiles": "[OH][Ge:1]([OH])([OH])[H:2]", "etchant_smiles": "[O-:3][OH:4]", "numbered_atoms": "1 is the centre, 2 leaves it, and 3 or an atom like it attacks, and parts from 4. Protons on N, O, S and halogens are free to move, so the names are of the starting forms.", "total_charge": -1, "method": {"search": "A learned potential (OrbMol-v2), with a correction for the solvent that we fitted to DFT, searched at random for the complexes, intermediates and saddles, with protons passing directly or by way of the other molecules. It kept only paths on which the named etchant breaks the named bond, though a water may bind the centre too, and which leave the cluster's other bonds whole. So an attack by another of the molecules, on another bond or on a capping group may be faster. Most of that search ran on a quicker network that we taught to copy the potential, which then refined the lowest. All structures are closed shells, so no path by way of radicals, or of the solid's own electrons and holes, was searched.", "structures_and_vibrations": "B3LYP-D4 in PySCF, in a C-PCM continuum of water with SMD's radii (but at least 2 Å for metals), then converged the lowest candidates, followed each saddle downhill to both its ends by relaxations in short steps, and gave the vibrations, by differences of its forces. Its basis is def2-SVP on H to F, and def2-TZVP on heavier atoms without the main groups' f functions, with diffuse functions on N, chalcogens and halogens. Every structure, vibration and energy here is from DFT or beyond. ", "energies": "Final energies are single points by PySCF, in the def2-TZVPD basis with density fitting, in SMD's continuum of water at 25 °C, with SMD18's radii for Br and I and at least 2 Å for each metal. Elements past Kr have def2's scalar-relativistic core potentials, and there is no other relativity, no spin–orbit coupling and no counterpoise correction. The second continuum is C-PCM, with 1.2 times the van der Waals radii (1.32 Å for H, and at least 2.4 Å for metals) and no surface tensions. The values in a vacuum are on the same structures. There most ions with two or more negative charges don't bind their last electrons, which only the basis holds in. CCSD(T) is a composite estimate of its basis limit in a vacuum, with ωB97M-V's solvation energy added: Hartree–Fock in quadruple zeta, MP2's correlation extrapolated from triple and quadruple zeta (both by PySCF), and Psi4's DLPNO-CCSD(T) less its local MP2 in triple zeta, with its normal cut-offs, but for a tight one on pairs and looser ones on triples. The bases are jun-cc-pV(n+d)Z for H, B to F and Al to Cl, cc-pwCVnZ for the d block, and aug-cc-pwCVnZ less its highest diffuse shell for the heavier p block, with core potentials from Cu on. The d block's outer cores and the heavier p block's d shells are correlated, and other cores are frozen. On 14 small reactions of ours, the local approximation was 0.014 eV (0.6% of their mean size) from canonical CCSD(T) on average, and at most 0.04 eV (3%), and bound every complex a little too weakly. ωB97M-V was repeated in def2-QZVPPD, as a check of the basis. Psi4 repeated ωB97M-V as a second code, with PCMSolver's IEF-PCM on the same spheres, in the median of five tilings. It began from PySCF's orbitals in a small basis, and took from PySCF SMD's surface tensions and any core potentials' integrals.", "charges_and_bond_orders": "Charges, Wiberg's bond orders (both in intrinsic atomic orbitals) and frontier levels are ωB97M-V's in SMD. Atoms are numbered by their lines in that point's own structure, and angles are in degrees.", "free_energies": "A free energy adds to each method's energy the zero-point and thermal terms of a rigid rotor and harmonic oscillator, with Grimme's free-rotor entropy for soft modes, at 1 mol/L. Each state is the lowest arrangement that was found for it, with no symmetry number or entropy of conformers, so values are for one bond. Changes of conformer and of hydrogen bonds, the moves of protons away from an intermediate's centre or within the reactants' and products' complexes, and a metal's uptake of water are all taken to be fast.", "barriers_and_rates": "The barrier is the largest rise in free energy along the path, from the separate reactants, their complex, or any intermediate that is reached before that rise's top. B3LYP-D4, with estimated thermal terms, judges which minima off the path are so reached. But where such a minimum seemed deep enough to raise the barrier, and its way in lay within about 30 kJ/mol of that top, ωB97M-V at 25 °C settles it for all methods. Every method's barrier is along the path that is lowest by ωB97M-V, which needn't be its own lowest. Rates are Eyring's, with no tunnelling or recrossing. The continuum is that of pure water at 25 °C at every temperature, which is a rough stand-in for a hot or concentrated bath, and its own entropy is counted in the energy. Bringing molecules together costs a gas's entropy here, so a barrier from the separate reactants probably grows too fast with temperature, by roughly 15 kJ/mol in 100 K, and these rates give no reliable activation energy."}, "known_errors": "These calculations missed their check against measurements, in every method. On 31 measured rates of molecules in water, ωB97M-V's barriers are 13 kJ/mol (17%) off on average, which is over a hundredfold in rate. It orders 49 of 53 clearly different pairs of molecules' rates rightly, but its differences are about as far off as the measured ones are large. Against 19 etch rates of Si, Ge and their compounds, each taken as one site's barrier, it's 27 kJ/mol (30%) off, and orders only 16 of 21 clear pairs rightly, so it doesn't predict selectivities. Its 22 activation energies are 30 kJ/mol (51%) too low on average. No molecule tested an oxidation, fluoride's attack on Si, or any bond of Si or Ge but Si–O, and nothing tested HfO₂, ZrO₂, a low-k film or any III–V compound but AlN. For bonds of Ge, ωB97M-V rightly makes SiGe slower than Si in TMAH, but with a barrier 40 kJ/mol (46%) too high. That of Ge in H₂O₂ is 57 (83%) too high, which wrongly makes it slower than Si there, though it really etches far faster. In our oxidations by peroxides, ωB97M-V is on average 14 kJ/mol (about 12% of the barrier) above CCSD(T) at 100 highest saddles whose O–O is over 1.7 Å, by up to 49, but on average level with it at 292 shorter ones. So a barrier with a long O–O is probably too high, and its choice between two mechanisms with unlike O–O lengths is unreliable. The products' complex is the lowest oxidised form that was found, which may lie further steps beyond the last saddle. In our own tests, three new searches in place of the one, with an earlier and less thorough way of following them up, moved 102 barriers by 4 kJ/mol (6%) on average, 13 of them by over 10, and by at most 26. Converging and vibrating the structures again in a triple-zeta basis on every atom moved 21 smaller cases' barriers by 1.2 kJ/mol (1.4%) on average, and by at most 4. The forces leave out the grid's response. Adding it, on a finer grid, moved 34 structures' free energies by 0.3 kJ/mol on average (0.4% of a typical barrier), and by at most 3.", "separate_reactants": {"about": "The zero of every level is the cluster alone at 1 mol/L, and the etchant together with its waters at 1 mol/L, each in the continuum. The etchant's waters are arranged as in a further search, for forms with fewer hydrogen bonds, whose softer vibrations lower the free energy. ", "cluster": {"centre": "Ge2", "centre's_charge": 1.52, "centre's_neighbours": [{"atoms": "Ge2–H6", "group": "H, which leaves", "length_ang": 1.523, "bond_order": 0.88, "charge": -0.11}, {"atoms": "Ge2–O1", "group": "OH", "length_ang": 1.789, "bond_order": 0.76, "charge": -0.88, "hydrogen_bonds_accepted": 0, "angle_from_the_leaving_atom": 116}, {"atoms": "Ge2–O3", "group": "OH", "length_ang": 1.794, "bond_order": 0.77, "charge": -0.89, "hydrogen_bonds_accepted": 0, "angle_from_the_leaving_atom": 107}, {"atoms": "Ge2–O4", "group": "OH", "length_ang": 1.79, "bond_order": 0.76, "charge": -0.89, "hydrogen_bonds_accepted": 0, "angle_from_the_leaving_atom": 115}], "highest_filled_eV": -11.353, "lowest_empty_eV": 0.874}, "etchant_with_its_waters": {"molecules": "HO₂⁻ + 3 H₂O", "highest_filled_eV": -8.871, "imaginary_modes_counted_as_real_per_cm": ["54i"]}}, "mechanism": "oxidation in several steps", "lowest_path_found": [{"point": "the reactants' complex", "molecules": "GeH₃O₃⁻ + H₂O₂ + 3 H₂O", "free_energy_at_25_C_kJ_per_mol": {"ωB97M-V": 12.3, "PBE0-D3(BJ)": 6.4, "r²SCAN-D4": 2.7, "LC-ωPBE-D3(BJ)": 14.4, "CCSD(T)": 11.4, "ωB97M-V in C-PCM": 1.4}, "energy_without_thermal_terms_by_ωB97M-V_kJ_per_mol": -61.4, "centre": "Ge2", "centre's_charge": 1.44, "centre's_neighbours": [{"atoms": "Ge2–H5", "group": "H, which leaves", "length_ang": 1.529, "bond_order": 0.88, "charge": -0.12}, {"atoms": "Ge2–O1", "group": "O", "length_ang": 1.745, "bond_order": 0.92, "charge": -0.97, "hydrogen_bonds_accepted": 3, "angle_from_the_leaving_atom": 118}, {"atoms": "Ge2–O3", "group": "OH", "length_ang": 1.81, "bond_order": 0.73, "charge": -0.92, "hydrogen_bonds_accepted": 0, "angle_from_the_leaving_atom": 107}, {"atoms": "Ge2–O4", "group": "OH", "length_ang": 1.819, "bond_order": 0.71, "charge": -0.9, "hydrogen_bonds_accepted": 0, "angle_from_the_leaving_atom": 105}]}, {"point": "saddle 1", "what": "Between the two ends of its descents, Ge2–O6 forms.", "unstable_mode_per_cm": "48i", "that_mode_mostly_changes": ["Ge2–O6"], "free_energy_at_25_C_kJ_per_mol": {"ωB97M-V": 33.3, "PBE0-D3(BJ)": 32.3, "r²SCAN-D4": 24.7, "LC-ωPBE-D3(BJ)": 39.8, "CCSD(T)": 37.1, "ωB97M-V in C-PCM": 22.3}, "energy_without_thermal_terms_by_ωB97M-V_kJ_per_mol": -43.9, "centre": "Ge2", "centre's_charge": 1.48, "centre's_neighbours": [{"atoms": "Ge2–H5", "group": "H, which leaves", "length_ang": 1.522, "bond_order": 0.86, "charge": -0.12}, {"atoms": "Ge2–O1", "group": "OH", "length_ang": 1.788, "bond_order": 0.77, "charge": -0.92, "hydrogen_bonds_accepted": 0, "angle_from_the_leaving_atom": 118}, {"atoms": "Ge2–O3", "group": "OH", "length_ang": 1.806, "bond_order": 0.74, "charge": -0.9, "hydrogen_bonds_accepted": 0, "angle_from_the_leaving_atom": 105}, {"atoms": "Ge2–O4", "group": "OH", "length_ang": 1.791, "bond_order": 0.76, "charge": -0.91, "hydrogen_bonds_accepted": 0, "angle_from_the_leaving_atom": 116}, {"atoms": "Ge2–O6", "group": "O(O)", "length_ang": 2.948, "bond_order": 0.08, "charge": -0.59, "hydrogen_bonds_accepted": 2, "angle_from_the_leaving_atom": 72}]}, {"point": "intermediate 1", "what": "an adduct", "molecules": "GeH₅O₅⁻ + 3 H₂O", "free_energy_at_25_C_kJ_per_mol": {"ωB97M-V": 12.0, "PBE0-D3(BJ)": 14.6, "r²SCAN-D4": 4.5, "LC-ωPBE-D3(BJ)": 22.3, "CCSD(T)": 22.3, "ωB97M-V in C-PCM": -3.2}, "energy_without_thermal_terms_by_ωB97M-V_kJ_per_mol": -71.0, "centre": "Ge2", "centre's_charge": 1.44, "centre's_neighbours": [{"atoms": "Ge2–H5", "group": "H, which leaves", "length_ang": 1.539, "bond_order": 0.84, "charge": -0.16}, {"atoms": "Ge2–O1", "group": "OH", "length_ang": 1.883, "bond_order": 0.61, "charge": -0.95, "hydrogen_bonds_accepted": 0, "angle_from_the_leaving_atom": 93}, {"atoms": "Ge2–O3", "group": "OH", "length_ang": 1.84, "bond_order": 0.66, "charge": -0.86, "hydrogen_bonds_accepted": 1, "angle_from_the_leaving_atom": 118}, {"atoms": "Ge2–O4", "group": "OH", "length_ang": 1.822, "bond_order": 0.71, "charge": -0.91, "hydrogen_bonds_accepted": 0, "angle_from_the_leaving_atom": 128}, {"atoms": "Ge2–O6", "group": "O(O)", "length_ang": 2.017, "bond_order": 0.45, "charge": -0.54, "hydrogen_bonds_accepted": 1, "angle_from_the_leaving_atom": 84}]}, {"point": "saddle 2", "what": "Between the two ends of its descents, H5–O6 forms, Ge2–H5 breaks and O6–O7 breaks.", "unstable_mode_per_cm": "860i", "that_mode_mostly_changes": ["H5–O6"], "free_energy_at_25_C_kJ_per_mol": {"ωB97M-V": 106.7, "PBE0-D3(BJ)": 91.7, "r²SCAN-D4": 54.6, "LC-ωPBE-D3(BJ)": 136.7, "CCSD(T)": 102.9, "ωB97M-V in C-PCM": 92.7}, "energy_without_thermal_terms_by_ωB97M-V_kJ_per_mol": 33.2, "centre": "Ge2", "centre's_charge": 1.53, "centre's_neighbours": [{"atoms": "Ge2–H5", "group": "H, which leaves", "length_ang": 1.653, "bond_order": 0.53, "charge": -0.05}, {"atoms": "Ge2–O1", "group": "OH", "length_ang": 1.838, "bond_order": 0.66, "charge": -0.91, "hydrogen_bonds_accepted": 0, "angle_from_the_leaving_atom": 98}, {"atoms": "Ge2–O3", "group": "OH", "length_ang": 1.81, "bond_order": 0.71, "charge": -0.89, "hydrogen_bonds_accepted": 1, "angle_from_the_leaving_atom": 122}, {"atoms": "Ge2–O4", "group": "OH", "length_ang": 1.795, "bond_order": 0.75, "charge": -0.91, "hydrogen_bonds_accepted": 0, "angle_from_the_leaving_atom": 123}, {"atoms": "Ge2–O6", "group": "O(O)", "length_ang": 1.925, "bond_order": 0.55, "charge": -0.58, "hydrogen_bonds_accepted": 0, "angle_from_the_leaving_atom": 52}], "other_changing_bonds": [{"atoms": "H5–O6", "length_ang": 1.581, "bond_order": 0.28}, {"atoms": "O6–O7", "length_ang": 1.773, "bond_order": 0.61}]}, {"point": "the products' complex", "molecules": "GeH₃O₄⁻ + 4 H₂O", "free_energy_at_25_C_kJ_per_mol": {"ωB97M-V": -360.1, "PBE0-D3(BJ)": -359.7, "r²SCAN-D4": -366.5, "LC-ωPBE-D3(BJ)": -356.3, "CCSD(T)": -371.5, "ωB97M-V in C-PCM": -367.8}, "energy_without_thermal_terms_by_ωB97M-V_kJ_per_mol": -447.1, "centre": "Ge2", "centre's_charge": 1.71, "centre's_neighbours": [{"atoms": "Ge2–H5", "group": "H(O), which leaves", "length_ang": 2.356, "bond_order": 0, "charge": 0.41}, {"atoms": "Ge2–O1", "group": "OH", "length_ang": 1.799, "bond_order": 0.73, "charge": -0.89, "hydrogen_bonds_accepted": 0}, {"atoms": "Ge2–O3", "group": "OH", "length_ang": 1.79, "bond_order": 0.74, "charge": -0.92, "hydrogen_bonds_accepted": 0}, {"atoms": "Ge2–O4", "group": "O", "length_ang": 1.717, "bond_order": 1.02, "charge": -1.04, "hydrogen_bonds_accepted": 2}, {"atoms": "Ge2–O6", "group": "OH", "length_ang": 1.817, "bond_order": 0.67, "charge": -0.87, "hydrogen_bonds_accepted": 1}]}], "barrier": {"at_25_C_kJ_per_mol": {"ωB97M-V": 106.7, "PBE0-D3(BJ)": 91.7, "r²SCAN-D4": 54.6, "LC-ωPBE-D3(BJ)": 136.7, "CCSD(T)": 102.9, "ωB97M-V in C-PCM": 95.9}, "range_over_the_methods_kJ_per_mol": 82.1, "that_range_as_percent_of_ωB97M-V's_barrier": 77, "by_ωB97M-V_it_runs": "from the separate reactants to saddle 2", "its_parts_by_ωB97M-V_kJ_per_mol": {"energy_in_a_vacuum": -30.2, "the_continuum": 63.4, "zero_point_energy": 10.9, "thermal_enthalpy": -6.3, "minus_T_times_entropy": 68.8}, "the_same_rise_by_the_structures'_B3LYP-D4_kJ_per_mol": 91.4, "the_same_rise_in_repeats_kJ_per_mol": {"ωB97M-V/def2-QZVPPD": 108.7, "ωB97M-V by Psi4": 106.5}}, "rates": [{"celsius": 25, "barrier_by_ωB97M-V_kJ_per_mol": 106.7, "log10_of_the_rate_per_second_with_1_mol_per_L_of_etchant": {"ωB97M-V": -5.9, "PBE0-D3(BJ)": -3.3, "r²SCAN-D4": 3.2, "LC-ωPBE-D3(BJ)": -11.1, "CCSD(T)": -5.2, "ωB97M-V in C-PCM": -4.0}, "log10_of_the_dilute_rate_constant_from_the_separate_reactants_by_ωB97M-V_L_per_mol_s": -5.9}, {"celsius": 80, "barrier_by_ωB97M-V_kJ_per_mol": 118.6, "log10_of_the_rate_per_second_with_1_mol_per_L_of_etchant": {"ωB97M-V": -4.7, "PBE0-D3(BJ)": -2.5, "r²SCAN-D4": 3.0, "LC-ωPBE-D3(BJ)": -9.1, "CCSD(T)": -4.1, "ωB97M-V in C-PCM": -2.6}}], "net_reaction": {"about": "That bond's reaction with the neutral reagent, between separate molecules in the continuum with no explicit water, each at 1 mol/L but for water, which is pure. The path's own products may differ from these, as by taking up water. Against eight measured equilibria, ωB97M-V's net reactions are 28 kJ/mol (109%) too favourable for the four in which HF replaces a borate's OH, and 6 (47%) off on average for the rest.", "smiles": "OO + [OH][GeH]([OH])[OH] >> O + [OH][Ge]([OH])([OH])[OH]", "free_energy_at_25_C_kJ_per_mol": {"ωB97M-V": -372.4, "PBE0-D3(BJ)": -368.6, "r²SCAN-D4": -371.7, "LC-ωPBE-D3(BJ)": -374.5, "CCSD(T)": -384.4, "ωB97M-V in C-PCM": -370.6}, "energy_without_thermal_terms_by_ωB97M-V_kJ_per_mol": -389.8}, "starts_in_the_search": 8319, "series": ["Ge–H, with OH or SiH₃ on the centre, in which what changes is the number of SiH₃ groups on the centre", "Ge–H, with OH or GeH₃ on the centre, in which what changes is the number of GeH₃ groups on the centre", "Ge(OH)₃–H with each etchant"], "structures_ang": {"the separate cluster": ["O 0.919 1.041 0.982", "Ge -0.116 0.253 -0.247", "O 0.685 -1.227 -0.869", "O -1.485 -0.182 0.819", "H 1.737 1.402 0.603", "H -0.473 1.106 -1.458", "H 0.963 -1.829 -0.159", "H -2.231 -0.564 0.329"], "the reactants' complex": ["O -0.363 -0.433 0.902", "Ge -1.073 -1.479 -0.301", "O 0.252 -2.303 -1.216", "O -2.013 -0.489 -1.503", "H -2.050 -2.559 0.164", "O 2.181 -0.134 0.539", "O 2.279 -0.375 -0.883", "O -1.040 -0.797 3.435", "O -0.584 2.117 0.300", "O 1.082 1.832 -1.815", "H 1.182 -0.277 0.721", "H 1.041 -1.714 -1.217", "H -1.528 0.317 -1.746", "H 1.899 0.464 -1.277", "H -0.524 -1.557 3.742", "H -0.781 -0.687 2.471", "H -1.507 2.298 0.067", "H -0.562 1.140 0.558", "H 1.659 2.609 -1.870", "H 0.451 2.026 -1.071"], "saddle 1": ["O -1.746 -0.171 -0.835", "Ge -0.388 0.028 -1.981", "O -1.125 -0.459 -3.557", "O -0.021 1.760 -2.246", "H 0.814 -0.891 -1.818", "O 0.698 0.417 0.732", "O -0.570 0.546 1.460", "O 1.217 2.806 -0.041", "O -0.421 -1.785 2.965", "O 1.221 -2.133 0.806", "H -1.455 0.078 0.082", "H -1.926 0.051 -3.762", "H 0.416 2.198 -1.471", "H -0.546 -0.212 2.094", "H 0.656 3.421 0.454", "H 1.027 1.881 0.354", "H 0.119 -1.737 3.768", "H 0.195 -2.102 2.258", "H 1.038 -1.141 0.696", "H 0.798 -2.555 0.043"], "intermediate 1": ["O 3.315 1.360 0.994", "Ge 1.641 1.202 0.146", "O 1.193 -0.394 0.943", "O 2.415 0.969 -1.487", "H 1.118 2.506 0.776", "O -0.157 1.191 -0.767", "O -0.255 0.342 -1.944", "O -2.819 -1.838 0.519", "O -2.352 0.834 0.686", "O -0.294 -2.032 -0.631", "H 3.955 0.716 0.654", "H -0.331 -0.572 -1.555", "H 1.703 0.714 -2.105", "H -1.182 -2.066 -0.206", "H -2.869 -2.180 1.424", "H 1.927 -0.704 1.496", "H -3.038 1.384 0.280", "H -2.717 -0.855 0.620", "H -1.531 0.984 0.132", "H 0.278 -1.559 0.023"], "saddle 2": ["O 0.941 1.355 3.043", "Ge 0.551 1.006 1.281", "O 1.201 -0.677 1.151", "O -1.222 0.965 1.562", "H 1.324 2.300 0.602", "O 0.646 1.496 -0.578", "O -0.040 0.609 -1.951", "O -1.057 -2.364 0.644", "O 1.882 -1.183 -1.492", "O -2.249 -0.188 -0.749", "H 1.875 1.592 3.149", "H 1.501 -0.874 0.229", "H -1.692 0.627 0.766", "H 0.014 1.320 -2.610", "H -0.270 -1.851 0.922", "H -1.577 -1.711 0.131", "H 1.567 -2.056 -1.770", "H 1.181 -0.544 -1.797", "H -3.073 0.024 -1.212", "H -1.502 0.155 -1.320"], "the products' complex": ["O -1.186 -1.353 2.916", "Ge -0.639 -0.755 1.310", "O 0.734 -1.870 1.039", "O -0.300 0.925 1.199", "H -2.191 -2.099 0.156", "O -1.928 -1.166 0.099", "O -0.982 2.175 -1.032", "O -0.735 -0.282 -2.304", "O 1.830 -0.846 -1.306", "O 2.133 1.427 0.283", "H -1.916 -0.820 3.268", "H 1.191 -1.621 0.198", "H -0.741 1.717 -0.167", "H -0.270 2.814 -1.184", "H -0.790 0.659 -2.014", "H -1.224 -0.743 -1.588", "H 2.040 -0.012 -0.822", "H 0.963 -0.660 -1.737", "H 1.234 1.243 0.698", "H 2.777 1.267 0.988"]}, "run_times": ["search by a learned potential (OrbMol-v2) plus a model of solvation, 2 runs (12 to 20 atoms): 329 to 910 s each on 16 vCPUs (AMD EPYC).", "convergence of saddles, with the descents to their ends, by B3LYP-D4 in C-PCM water, in PySCF, 2 runs (20 atoms): 321 to 501 s each on 8 vCPUs (AMD EPYC).", "relaxation of the lowest candidates by B3LYP-D4 in C-PCM water, in PySCF, 3 runs (20 atoms): 218 to 248 s each on 8 vCPUs (AMD EPYC, Intel Xeon).", "vibrations by B3LYP-D4 in C-PCM water, in PySCF, 5 runs (20 atoms): 410 to 481 s each on 16 vCPUs (AMD EPYC).", "search by a learned potential (OrbMol-v2) plus a model of solvation, 4 runs (3 to 9 atoms): 10 to 198 s each on 4 vCPUs (AMD EPYC, Intel Xeon).", "relaxation of the lowest candidates by B3LYP-D4 in C-PCM water, in PySCF, 5 runs (3 to 12 atoms): 17 to 139 s each on 4 vCPUs (AMD EPYC, Intel Xeon).", "vibrations by B3LYP-D4 in C-PCM water, in PySCF, 5 runs (3 to 12 atoms): 7 to 170 s each on 4 vCPUs (AMD EPYC).", "def2-TZVPD single points in PySCF, in four functionals in SMD water, and in ωB97M-V also in C-PCM and a vacuum, 10 runs (3 to 20 atoms): 18 to 690 s each on 4 vCPUs (AMD EPYC, Intel Xeon).", "ωB97M-V/def2-QZVPPD single point in SMD water, in PySCF, 5 runs (20 atoms): 201 to 249 s each on 8 vCPUs (AMD EPYC).", "ωB97M-V/def2-QZVPPD single point in SMD water, in PySCF, 2 runs (8 to 12 atoms): 41 to 68 s each on 4 vCPUs (AMD EPYC, Intel Xeon)."]}